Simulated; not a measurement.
{"formula": "CuAg2In4", "space_group": "C2/m", "property": "plasma frequency and Fermi velocity", "method": {"name": "r²SCAN", "program": "The DFT code and BoltzTraP2 26.3.1", "known_error": "In our tests on 28 metals, its plasma frequencies missed the measured ones by 13% in the median and were mostly too high, most of all in the magnets Fe and FeSn, at 1.7 and 2.6 times the measured."}, "notes": ["BoltzTraP2 interpolated the bands from 2946 irreducible k-points. The sums over the Fermi surface are at 300 K, without spin–orbit coupling. The plasma frequency is Drude's, unscreened. All electrons are taken to have one mean free path λ, which isn't calculated. Correlations that make electrons heavier are left out."], "structure": {"cell": {"a": 12.695, "b": 4.347, "c": 5.688, "beta": 109.75}, "sites": [["Cu", "2a", 0, 0, 0], ["Ag", "4i", 0.2136, 0, 0.3284], ["In", "4i", 0.1599, 0, 0.7963], ["In", "4i", 0.4472, 0, 0.6997]], "relaxed_in": "r²SCAN", "starting_structure": "a calculated one from the Alexandria database"}, "values": {"plasma_frequency_eV": 7.23, "rms_fermi_velocity_1e5_m_per_s": 10.9, "resistivity_times_mean_free_path_1e-16_ohm_m2": 10.9, "lowest_plasma_frequency_eV": 6.35, "highest_plasma_frequency_eV": 7.64, "resistivity_times_mean_free_path_along_best_axis_1e-16_ohm_m2": 10.1, "resistivity_times_mean_free_path_along_worst_axis_1e-16_ohm_m2": 12.9}, "ground_state": {"method": "r²SCAN", "program": "dft", "energy_above_hull_meV_per_atom": 38, "magnetic_order": "none"}, "notes_on_the_results": {"notes": ["The plasma frequency is 7.64 eV at 12° from [10−1], 7.63 along b and 6.35 at 31° from [101], with a root mean square of 7.23. On their own k-mesh, these sums have 0.36 states per eV and atom at the Fermi level.", "The resistivity times λ is 12.9 × 10⁻¹⁶ Ω m² at 27° from the normal to the ab plane and 10.1 across that direction, with a harmonic mean of 10.9."]}, "run_times": {"this_property": ["r²SCAN single point with band energies, 8 runs (7 atoms, 315 k-points): from 9 s (bands at 146 k-points) to 23 s (bands at 1,473 k-points) on 16 vCPUs (AMD EPYC), summing to 2.1 min.", "BoltzTraP2, band interpolation and Boltzmann transport, 4 runs (7 atoms): from 8 s (5 bands, 146 irreducible k-points) to 45 s (6 bands, 2,946 irreducible k-points) on 4 vCPUs (AMD EPYC), summing to 75 s.", "Together these used 39 vCPU-minutes."]}}